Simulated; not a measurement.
{"formula": "CeRhGe", "space_group": "Pnma", "property": "magnetic ordering temperature, exchange couplings and magnons", "method": {"name": "r²SCAN linear response, with a classical Monte Carlo", "program": "The DFT code and UppASD 6.0.2"}, "notes": ["The spins are turned slightly, with all the electrons free to relax, and the energy is mapped on E = −Σ J e·e over pairs of unit vectors, so a positive J favours parallel spins.", "The response is on a k-mesh of 432 points, with 132 empty bands and a smearing of 0.1 eV.", "The Curie–Weiss temperature is much rougher than an ordering temperature, and can have the wrong sign where couplings compete.", "The remaining notes are on the crystal's structure and ground state.", "A real form can lie above another if it is made at high pressure or temperature. DFT can also misrank two forms, as r²SCAN puts rutile above anatase, and hcp Co above bcc.", "r²SCAN leaves the 4f electron of trivalent Ce at the Fermi level, which can make an insulator a metal. A partly filled 4f shell has several states in r²SCAN, and a calculation can end in one that is up to 0.1 eV per atom above the lowest.", "r²SCAN can give a metal moments that are too large, or that the real one lacks, and can choose the wrong order."], "caution": "Some of these results are doubtful; see the notes after them.", "structure": {"cell": {"a": 7.13, "b": 4.521, "c": 7.356}, "sites": [["Ce", "4c", 0.024, 0.25, 0.1977], ["Rh", "4c", 0.2922, 0.25, 0.919], ["Ge", "4c", 0.1771, 0.25, 0.5872]], "relaxed_in": "r²SCAN", "starting_structure": "a calculated one from the Materials Project"}, "values": {"curie_temperature_K": null}, "measured": ["The measured magnetic order is antiferromagnetic, at 2 K, by neutron diffraction, on a powder (Hartwig, Experimental report 5-31-2439, 2016).", "The measured Néel temperature is 9.4 K, by resistivity and magnetic susceptibility (quoted by Hartwig, Experimental report 5-31-2439, 2016).", "A real order can be non-collinear, or repeat over a longer distance than any of the few arrangements that are calculated."], "ground_state": {"method": "r²SCAN", "program": "dft", "energy_above_hull_meV_per_atom": 22, "magnetic_order": "ferromagnetic", "kind_of_order_is_decided_in_this_method": false}, "notes_on_the_results": {"notes": ["Because of the f moments of Ce, none of the figures below is given as a value.", "In this calculation it is a metal. Its spins are Ce 0.95 μB, with what they induce around them. Spin–orbit coupling is left out, and the functional describes the f moments of Ce badly, so what follows may be far from the truth.", "The chief couplings in meV, each with the first atom's number of such neighbours: Ce–Ce −0.42 (2 at 3.65 Å), +2.82 (2 at 3.70 Å), +0.55 (2 at 5.00 Å), +0.69 (4 at 5.39 Å), +0.73 (4 at 5.82 Å), +0.11 (4 at 5.82 Å), +0.71 (2 at 8.12 Å).", "All of one atom's couplings add up to: Ce +15.5 meV. The model fades them out between 7 and 14 Å, and each sum is of the faded ones, though the chief couplings are given whole.", "In the model this order is stable against every small turn, so no spiral, canting or other order lies lower.", "In a classical Monte Carlo (UppASD) it orders at 50 K, against 60 K in mean field. Moments this small change their size as they turn, which the model leaves out, so the temperatures may be wrong by a factor of two or more. The Curie–Weiss temperature is +60 K.", "Magnons, by UppASD's linear spin-wave theory without anisotropy: their band is 53 meV wide, and the stiffness D of ħω = Dq² is 168 meV Å², the geometric mean of three principal values that run from 120 to 220. That is an exchange stiffness A of 1.1 pJ/m. The higher magnons would be broadened by the electrons' spin flips. The model holds these small moments at a fixed size, so its magnons may be far off.", "The remaining notes are on the crystal's structure and ground state.", "The crystal lies 22 meV per atom above another structure of this formula, one from Alexandria in space group Pmmn.", "The magnetic order is undecided, since the lowest states are too close to rank with confidence."]}, "run_times": {"this_property": ["r²SCAN single point (12 atoms, 60 k-points, spin-polarised, light settings): 22 s on 4 vCPUs (AMD EPYC).", "r²SCAN single point with exchange couplings (12 atoms, 432 k-points, spin-polarised): 47 min on 16 vCPUs (AMD EPYC).", "UppASD, classical Heisenberg Monte Carlo temperature scan with the model's ground state and spin waves (4 spins and 388 couplings per cell, supercells of some thousands of spins): 22 s on 16 vCPUs (AMD EPYC).", "Together these used 13 vCPU-hours."]}}